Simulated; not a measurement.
{"formula": "LaTiSn3", "space_group": "P6_3/mmc", "property": "Mössbauer parameters", "of": {"nucleus": "119Sn"}, "method": {"name": "r²SCAN", "program": "dft", "known_error": "In our tests its isomer shifts missed 27 measured ones by 0.12 mm/s on average, and its splittings were typically a quarter off, and too large for tin(II)."}, "notes": ["The parameters are for atoms at rest. Velocities are for the γ ray of 23.87 keV. The splitting has the sign of eQVzz, for the excited level's tabulated quadrupole moment Q of −132 mb (Stone, IAEA, INDC(NDS)-0833, 2021).", "The isomer shift is against CaSnO₃ or SnO₂, from the density at the nucleus by a straight line that is fitted to the measured shifts of 27 sites. How well it ranks similar crystals hasn't been tested.", "Spin–orbit coupling is left out, which can move the gradients at and beside Sn. In our tests it moved some heavy elements' by next to nothing, and Bi's in Bi₂Se₃ by over half.", "Where the asymmetry is near 1, the signs and Vzz's axis say little."], "values": {"sites": {"Sn": {"isomer_shift_mm_per_s": 1.99, "quadrupole_splitting_mm_per_s": -0.53, "Vzz_1e21_V_per_m2": 5.61, "asymmetry": 0.91, "Vzz_axis": "at right angles to c"}}}, "structure": {"cell": {"a": 6.905, "c": 6.2}, "sites": [["La", "2c", "1/3", "2/3", 0.25], ["Ti", "2a", 0, 0, 0], ["Sn", "6h", 0.808, 0.616, 0.25]], "relaxed_in": "r²SCAN", "starting_structure": "a calculated one from the Alexandria database"}, "ground_state": {"method": "r²SCAN", "program": "dft", "energy_above_hull_meV_per_atom": 0, "magnetic_order": "none"}, "notes_on_the_results": {"notes": ["By Löwdin's projections, Sn's valence shell holds 1.41 s and 2.87 p electrons, of which the p orbital along the axis of Vzz holds 0.93 electrons, and the two across it 0.97 each on average. These counts move charge from anions to cations, so they compare only between sites with like neighbours, and to about 0.03 electron. In our tests an imbalance of under 0.2 electron followed the gradient poorly. In a few test crystals an s electron was worth about +3.6 mm/s of shift, and a p electron −0.4."]}, "run_times": {"this_property": ["r²SCAN single point with electric field gradients (10 atoms, 1,872 k-points): 20 s on 16 vCPUs (AMD EPYC).", "r²SCAN single point with electric field gradients (10 atoms, 810 k-points): 31 s on 4 vCPUs (AMD EPYC).", "r²SCAN single point (10 atoms, 392 k-points): 27 s on 4 vCPUs (AMD EPYC).", "Together these used 9.2 vCPU-minutes."]}}